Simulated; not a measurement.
{"formula": "Na4Sm3BiSe8", "space_group": "R-3m", "property": "band gap", "method": {"name": "HSE06, without phonons or spin–orbit coupling, but for the values that name the coupling", "program": "our DFT code", "known_error": "In our tests on 56 compounds of Tl, Pb or Bi, HSE06 without spin–orbit coupling missed the measured gap by 0.5 eV on average, and was usually too wide."}, "notes": ["Whether the gap is direct is left open, since the calculated cell is nearly 4 copies of a smaller one, whose bands it folds together.", "Real 4f levels can lie within the gap, and absorb light below it.", "In our tests on 16 gaps under 4 eV, HSE06 with the coupling was 0.2 eV narrower than measured on average, and it can be 1 eV narrower in an ionic crystal.", "The remaining notes are on the crystal's structure and ground state.", "Sm is calculated as trivalent, with its 4f electrons held in the core, so their moment and levels are left out. Its PAW file is pslibrary's, regenerated with an added f projector that was set by agreement with VASP.", "Sm's empty 4f level may really lie below the conduction band, and narrow the gap.", "The ground state's values with spin–orbit coupling are our DFT code's without it, plus the changes that VASP finds in r²SCAN, since our DFT code can't add it with our PAW files that hold 4f electrons in the core."], "caution": "The crystal's structure or ground state is in some doubt; see the notes after the results.", "values": {"band_gap_eV": 2.76, "gap_type": null, "least_direct_gap_eV": null, "band_gap_with_spin_orbit_eV": 2.55}, "structure": {"cell": {"a": 8.384, "c": 20.666}, "sites": [["Na", "3a", 0, 0, 0], ["Na", "9e", 0.5, 0, 0], ["Sm", "9d", 0.5, 0, 0.5], ["Bi", "3b", 0, 0, 0.5], ["Se", "6c", 0, 0, 0.2456], ["Se", "18h", 0.166, 0.834, 0.087]], "relaxed_in": "r²SCAN+rVV10", "starting_structure": "a calculated one from the Alexandria database"}, "ground_state": {"method": "r²SCAN+rVV10", "program": "our DFT code", "energy_above_hull_meV_per_atom": 2, "band_gap_eV": 2.39, "band_gap_with_spin_orbit_eV": 2.17, "magnetic_order_without_4f_moments": "none"}, "notes_on_the_results": {"notes": ["The gap with spin–orbit coupling is HSE06's, less the 0.21 eV that the coupling takes from the gap in VASP's r²SCAN on this structure. That is only an estimate, and may be too wide, since VASP's band edges weren't searched for. The coupling can't be added in our DFT code, since our PAW files with 4f electrons in the core are only scalar-relativistic.", "The remaining notes are on the crystal's structure and ground state.", "The ground state's band edges weren't searched for again with spin–orbit coupling, so its gap with that may be too wide."]}, "run_times": {"this_property": ["Our DFT code, HSE06 single point with band energies (16 atoms, 3×3×3 k-mesh, bands at 3 k-points): 3.6 min on 16 vCPUs (Intel Xeon)."]}}